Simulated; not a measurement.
{"formula": "BeCdSn2P4", "space_group": "I-4", "property": "Seebeck coefficient against doping and temperature", "of": {"carriers": "holes"}, "method": {"name": "Boltzmann equation at a constant relaxation time, on r²SCAN's bands with spin–orbit coupling", "program": "The DFT code and BoltzTraP2 26.3.1"}, "notes": ["BoltzTraP2 interpolated the bands from 330 k-points that symmetry leaves distinct, and misses further points near the edges by about 1 meV.", "Each mass is that of one parabolic band with as many holes and the same conductivity or Seebeck coefficient.", "The values without an axis are for grains of all orientations side by side.", "While one sign of carrier conducts, the coefficient depends on how the relaxation time changes with energy, and not on its length. The second set of values has scattering in proportion to the density of states, which in doped crystals missed measurements by more, nearly always falling short, and sometimes had the wrong sign.", "Doping only moves the Fermi level in the static crystal's bands, which is crude at 10²¹ per cm³. Phonon drag and polarons are left out, and whether the crystal can be so doped or so heated isn't calculated.", "The remaining notes are on the crystal's structure and ground state.", "The gap in r²SCAN is typically 20 to 30% too narrow, by our tests."], "caution": "Some of these results are doubtful; see the notes after them.", "structure": {"cell": {"a": 5.638, "c": 11.347}, "sites": [["Be", "2a", 0, 0, 0], ["Cd", "2c", 0, 0.5, 0.25], ["Sn", "2b", 0, 0, 0.5], ["Sn", "2d", 0, 0.5, 0.75], ["P", "8g", 0.2232, 0.2279, 0.8858]], "relaxed_in": "r²SCAN", "starting_structure": "a calculated one from the Open Quantum Materials Database"}, "values": {"net_doping_per_cm3": [1e+18, 1e+19, 1e+20, 1e+21], "seebeck_coefficient_microvolt_per_K": {"300 K": [466, 277, 121, 49], "600 K": [590, 393, 213, 90], "900 K": [657, 467, 278, 125]}, "seebeck_coefficient_with_scattering_by_density_of_states_microvolt_per_K": {"300 K": [345, 174, 61, 25], "600 K": [484, 291, 126, 44], "900 K": [547, 365, 184, 64]}, "seebeck_coefficient_by_axis_microvolt_per_K": {"a": {"300 K": [467, 278, 120, 49], "600 K": [588, 391, 210, 91], "900 K": [653, 465, 276, 126]}, "c": {"300 K": [464, 274, 123, 49], "600 K": [594, 398, 220, 90], "900 K": [666, 472, 283, 124]}}, "conductivity_over_relaxation_time_1e18_per_ohm_m_s": {"300 K": [0.067, 0.66, 6.1, 49], "600 K": [0.059, 0.59, 5.6, 49], "900 K": [0.055, 0.54, 5.3, 48]}, "conductivity_over_relaxation_time_by_axis_1e18_per_ohm_m_s": {"a": {"300 K": [0.07, 0.69, 6.5, 50], "600 K": [0.062, 0.62, 5.9, 49], "900 K": [0.057, 0.56, 5.5, 48]}, "c": {"300 K": [0.059, 0.59, 5.3, 49], "600 K": [0.053, 0.53, 5.1, 48], "900 K": [0.05, 0.5, 4.9, 46]}}, "undoped_seebeck_coefficient_microvolt_per_K": {"600 K": -209, "900 K": -89}, "undoped_seebeck_coefficient_with_scattering_by_density_of_states_microvolt_per_K": {"600 K": -500, "900 K": -315}, "undoped_seebeck_coefficient_by_axis_microvolt_per_K": {"a": {"600 K": -296, "900 K": -177}, "c": {"600 K": 78, "900 K": 215}}, "undoped_conductivity_over_relaxation_time_1e18_per_ohm_m_s": {"600 K": 8.6e-05, "900 K": 0.0073}, "undoped_conductivity_over_relaxation_time_by_axis_1e18_per_ohm_m_s": {"a": {"600 K": 9.9e-05, "900 K": 0.0084}, "c": {"600 K": 6e-05, "900 K": 0.0049}}, "undoped_carriers_of_each_sign_per_cm3": {"600 K": 590000000000000.0, "900 K": 5.8e+16}, "fermi_level_below_the_valence_band_top_eV": {"300 K": [-0.06, 0.01, 0.1, 0.31], "600 K": [-0.2, -0.08, 0.06, 0.29], "900 K": [-0.37, -0.19, 0.0, 0.27]}, "conductivity_mass_in_electron_masses": {"300 K": [0.42, 0.43, 0.46, 0.57], "600 K": [0.48, 0.48, 0.5, 0.58], "900 K": [0.52, 0.52, 0.53, 0.59]}, "seebeck_mass_in_electron_masses": {"300 K": [0.81, 0.85, 0.98, 1.6], "600 K": [1.1, 1.1, 1.2, 1.6], "900 K": [1.3, 1.3, 1.3, 1.6]}, "highest_power_factor_over_relaxation_time_1e10_W_per_m_K2_s": {"300 K": 12, "600 K": 40, "900 K": 75}, "doping_at_that_power_factor_per_cm3": {"300 K": 1e+21, "600 K": 1e+21, "900 K": 1e+21}, "seebeck_coefficient_at_that_power_factor_microvolt_per_K": {"300 K": 50, "600 K": 90, "900 K": 125}, "with_a_coefficient_of_at_least_100_microvolt_per_K": {"highest_power_factor_over_relaxation_time_1e10_W_per_m_K2_s": {"300 K": 9.2, "600 K": 40}, "doping_at_that_power_factor_per_cm3": {"300 K": 2e+20, "600 K": 8e+20}, "seebeck_coefficient_at_that_power_factor_microvolt_per_K": {"300 K": 101, "600 K": 100}}, "gap_of_these_bands_eV": 1.14}, "ground_state": {"method": "r²SCAN", "program": "dft", "energy_above_hull_meV_per_atom": 28, "magnetic_order": "none"}, "notes_on_the_results": {"notes": ["The bands have a gap of 1.14 eV, against a gap of 1.17 eV without spin–orbit coupling.", "Within 0.3 eV of their top, the valence bands have maxima at Γ (one valley), at Γ (one valley, 0.05 eV lower) and at Γ (one valley, 0.26 eV lower).", "The undoped values hang on the gap, and the coefficient above all on the assumption that electrons and holes have the same relaxation time. At 600 and 900 K they hold only for a perfect crystal, since a real one's defects can outnumber so few carriers. At 600 K the coefficient can be tens of μV/K off, since the sums count no state over 18 kT from the Fermi level. At 300 K the gap is too wide for the sums to give them.", "The highest power factor is sought among the dopings of 10¹⁷ to 10²¹ per cm³ that give the coefficient the carriers' own sign, and leave the Fermi level within 0.5 eV of the gap. At 600 and 900 K it is still rising at one of those limits. At 300 and 600 K its coefficient is under 100 μV/K in size, so the carriers' own conduction of heat would leave a poor thermoelectric."], "on_the_method": {"known_error": "In our only tests with gaps over 1 eV in r²SCAN, on three oxides and TiCoSb, whose gaps reach 2.2 eV, it fell short of all 14 measured coefficients, typically by a third."}}, "run_times": {"this_property": ["r²SCAN+SOC single point with band energies, 4 runs (8 atoms, 4×4×4 k-mesh): from 11 s (bands at 34 k-points) to 35 s (bands at 163 k-points) on 16 vCPUs (AMD EPYC), summing to 86 s.", "BoltzTraP2, band interpolation and Boltzmann transport (8 atoms, 16 bands, 330 irreducible k-points): 19 s on 4 vCPUs (AMD EPYC).", "BoltzTraP2, band interpolation and search for valleys (8 atoms, 16 bands, 330 irreducible k-points): 17 s on 4 vCPUs (AMD EPYC).", "Together these used 25 vCPU-minutes."]}}